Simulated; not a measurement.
{"formula": "Na2ZnTiO4", "space_group": "I-4", "property": "relaxed structure and formation energy", "method": {"name": "r²SCAN", "program": "dft", "known_error": "On oxides and halides in our tests, it missed measured formation enthalpies by 0.07 eV per atom and volumes by 1% on average. Its competing phases and elements may have used any of our builds. Put on one zero, their energies agreed within 0.13 meV per atom in nine of ten, but about one magnetic run in fifty ended in another state."}, "notes": ["A learned potential took the relaxation's first steps, and DFT finished it. No distortion of lower symmetry was looked for, except any that an order of spins or orbitals brings, so the crystal may be unstable against one.", "The hull is built from a list of measured and predicted phases of these elements, in the same method. Most of those were relaxed by a learned potential and then loosely by DFT, which in a few left the potential's cell as it was.", "In our tests the cohesive energies of 22 transition metals missed by 0.4 eV per atom on average, and a compound carries its elements' errors in proportion.", "A label such as Na1 counts that element's sites, in the structure's order.", "The formation energy is relative to bcc Na, hcp Zn, ω-Ti (lower in r²SCAN than its usual form) and O₂ molecules.", "Our list of phases has no other structure of this formula, so none was compared.", "In a wide-gap oxide of Ti, V, Nb, Ta, Mo or W, the gap in r²SCAN is typically 0 to 15% below the measured edge of absorption, by our tests."], "structure": {"cell": {"a": 5.1, "c": 8.365}, "sites": [["Na", "2a", 0, 0, 0], ["Na", "2c", 0, 0.5, 0.25], ["Zn", "2b", 0, 0, 0.5], ["Ti", "2d", 0, 0.5, 0.75], ["O", "8g", 0.1811, 0.2638, 0.6293]], "relaxed_in": "r²SCAN", "before_relaxation": {"source": "a calculated one from the Alexandria database", "space_group": "I-4", "cell": {"a": 5.145, "c": 8.584}, "sites": [["Na", "2a", 0, 0, 0], ["Na", "2c", 0, 0.5, 0.25], ["Zn", "2b", 0, 0, 0.5], ["Ti", "2d", 0, 0.5, 0.75], ["O", "8g", 0.18, 0.2643, 0.6302]]}}, "values": {"formation_energy_eV_per_atom": -2.376, "energy_above_hull_meV_per_atom": 30, "cohesive_energy_eV_per_atom": 4.83, "band_gap_eV": 4.03, "gap_is_direct": false, "least_direct_gap_eV": 4.67, "density_g_per_cm3": 3.41, "volume_Å3_per_atom": 13.6, "magnetic_order": "none", "dimensions_of_bonding": 3, "is_polar": false, "nearest_neighbours_Å": {"Ti–O": 1.82, "Zn–O": 1.96, "Na–O": 2.29}, "neighbours": {"Na1": "4 O at 2.29 Å [NaO₄ tetrahedron, angles 103 to 124°]", "Na2": "4 O at 2.34 Å [NaO₄, with angles of 101 and 129°]", "Zn": "4 O at 1.96 Å [ZnO₄ tetrahedron]", "Ti": "4 O at 1.82 Å [TiO₄ tetrahedron]", "O": "1 Ti at 1.82 Å, 1 Zn at 1.96 Å (Ti–O–Zn 121°) and 2 Na at 2.29 and 2.34 Å"}, "shortest_distances_of_other_pairs_Å": {"Na–Na": 3.3, "Na–Zn": 3.3, "Na–Ti": 3.3, "Zn–Ti": 3.3}, "lowest_mixture_of_other_formulas": [{"formula": "Na2TiO3", "space_group": "C2/c", "share_of_atoms": 0.75, "formation_energy_eV_per_atom": -2.663, "structure_is_from": "Alexandria"}, {"formula": "ZnO", "space_group": "P6_3mc", "share_of_atoms": 0.25, "formation_energy_eV_per_atom": -1.636, "structure_is_from": "the Materials Project"}], "energy_above_that_mixture_meV_per_atom": 30}, "notes_on_the_results": {"notes": ["Through its 4 O, each Na shares corners with 4 Na (Na–O–Na 91°), 4 Zn and 4 Ti. Through its 4 O, Zn shares corners with 8 Na and 4 Ti. Through its 4 O, Ti shares corners with 8 Na and 4 Zn.", "No moments survive from a start with parallel spins.", "The band gap is indirect, from the zone-boundary point k = (0.5, 0.5, 0) to Γ. The least direct gap lies at Γ. Here k is in the reciprocal axes of the conventional cell."]}, "run_times": {"relaxation_and_ground_state": ["The learned potential PET-MAD, first guess at the structure, which DFT may not use (8 atoms): 16 s on 4 vCPUs (Intel Xeon).", "r²SCAN single point, 2 runs (8 atoms): 7 s (400 k-points) and 8 s (5×5×5 k-mesh, spin-polarised) on 4 vCPUs (AMD EPYC).", "r²SCAN relaxation (8 atoms, 5×5×5 k-mesh, 6 steps): 12 s on 4 vCPUs (Intel Xeon).", "r²SCAN single point with band energies, 2 runs (8 atoms, 5×5×5 k-mesh): 4 s (bands at 8 k-points) and 11 s (bands at 79 k-points) on 4 vCPUs.", "Together these used 3.9 vCPU-minutes."]}}